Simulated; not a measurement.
{"material": "amorphous Ti₅₇Ta₂₃Pb₁₂Si₈ oxide", "family": "optical oxide films and glasses", "design": {"base": "Ti", "second": "Pb", "second_percent": 12, "third": "Si", "third_percent": 8, "fourth": "Ta", "fourth_percent": 23}, "nominal_atomic_percent": {"O": 66.61, "Pb": 4.01, "Si": 2.67, "Ta": 7.68, "Ti": 19.03}, "method": "One cell of this glass, which learned potentials quenched from the melt and DFT then relaxed. One cell's values scatter about the glass's. Springs kept the hot anions from pairing. So fast a quench leaves more disorder than a real glass has, and the composition may really crystallise or unmix. VASP then calculated the cells in r²SCAN+rVV10 at one k-point, without spin. A cell counts as relaxed if no force is over 0.15 eV/Å. A learned potential proposes how the ions follow a strain or a field, and directions in which it slides are pinned. That can leave one cell's modulus a fifth too high. The moduli are Voigt's averages, an upper bound. Neighbours are counted within 1.32 times the cation's usual distance to its three nearest anions, and their means are over the cations. The mean bond length averages each kind of bond's median. The formation energy is from the elements' crystals and molecules, whose runs had their own cutoff and k-meshes, with no correction. The electrons' responses are plain r²SCAN's. The spectrum is of independent electrons on a finer mesh, with the empty bands raised by HSE06's shift. Tauc's line is fitted where α is 30,000 to 200,000 per cm, and no gap is given where it ends well below the cells' lowest transitions. The index is at 633 nm, from ε∞ in a finite field, with that spectrum's dispersion.", "check_against_measurements": {"summary": "Against measurements on dense films and bulk glasses of oxides and oxynitrides, this method's mean error, and its root-mean-square error in a change, were: density 1% low and 5% (45 cases); Young's modulus 18% low and 21% (29 cases); index 1% high and 3% (34 cases); dielectric constant κ 3% low and 37% (76 cases); Tauc gap 13% low and 23% (31 cases, and 1 with no value). Over amorphous materials of all sorts, they were 1% high and 2% for 50 bond lengths, and 1% high and 13% for 53 coordination numbers. No formation energy or thermal conductivity was compared.", "properties": {"density": {"bar": "met", "least_change_taken_as_resolved": "12%"}, "Young's modulus": {"bar": "missed, with an error in a change of 21% (23% among films), against a bar of 11% and 64% for predicting no change", "least_change_taken_as_resolved": "26%"}, "refractive index": {"bar": "missed, with an error in a change of 4.1% among films, against a bar of 3.5% and 19% for predicting no change", "least_change_taken_as_resolved": "7%"}, "dielectric constant κ": {"bar": "missed, with an error in a change of 37% (45% among films), against a bar of 15% and 90% for predicting no change", "least_change_taken_as_resolved": "57%"}, "Tauc gap": {"bar": "missed, with an error in a change of 23%, against a bar of 9% and 39% for predicting no change", "least_change_taken_as_resolved": "26%"}, "mean bond length": {"bar": "missed, with an error in a change of 2.7% among films, against a bar of 2% and 22% for predicting no change", "least_change_taken_as_resolved": "4%"}, "mean coordination number": {"bar": "missed, with an error in a change of 13% (15% among films), against a bar of 10% and 69% for predicting no change", "least_change_taken_as_resolved": "17%"}}}, "atoms_in_the_cell": {"O": 68, "Pb": 4, "Si": 3, "Ta": 8, "Ti": 19}, "density_g_per_cm3": 5.567, "youngs_modulus_gpa": 97.689, "mean_coordination": 5.441, "mean_bond_length_angstrom": 2.007, "formation_energy_ev_per_atom": -3.065, "static_dielectric_constant": 21.218, "refractive_index": 2.246, "tauc_gap_ev": 4.101, "bulk_modulus_gpa": 77.233, "shear_modulus_gpa": 37.888, "electronic_dielectric_constant": 4.783, "hse06_gap_between_levels_at_gamma_ev": 3.857, "failures": [], "structure_from_the_learned_potential": {"cubic_cell_side_angstrom": 10.933, "positions_angstrom": {"O": [[8.927, 5.339, 4.022], [2.98, 0.229, 1.546], [4.481, 1.842, 6.451], [5.786, 7.74, 0.159], [10.061, 1.944, 0.269], [0.203, 6.73, 1.111], [0.202, 8.532, 10.475], [4.016, 3.875, 10.766], [6.591, 6.968, 2.786], [3.721, 10.018, 6.301], [2.747, 8.45, 4.634], [2.757, 7.454, 9.998], [9.492, 7.349, 2.725], [4.135, 1.345, 9.765], [8.01, 0.65, 1.911], [1.03, 6.484, 3.693], [4.91, 5.869, 8.762], [10.049, 4.189, 6.763], [6.563, 10.774, 7.479], [5.808, 7.69, 7.377], [1.556, 10.899, 10.203], [7.715, 5.289, 8.179], [9.495, 4.016, 9.616], [0.361, 7.735, 5.991], [5.858, 2.954, 8.616], [8.399, 8.389, 5.007], [7.754, 3.49, 6.144], [3.27, 2.965, 2.43], [9.962, 10.616, 9.473], [8.692, 1.751, 8.025], [8.089, 2.704, 3.628], [0.883, 1.486, 2.89], [0.373, 6.321, 8.737], [5.361, 1.652, 1.087], [1.118, 8.937, 2.289], [7.681, 0.076, 4.87], [10.06, 10.277, 4.173], [0.787, 2.948, 8.857], [3.479, 0.412, 4.166], [4.804, 5.169, 1.858], [1.308, 10.55, 5.642], [5.497, 2.169, 3.783], [6.93, 3.748, 0.097], [1.287, 4.438, 2.123], [2.938, 7.471, 7.242], [10.659, 10.506, 1.2], [2.234, 0.842, 7.738], [4.201, 8.349, 2.698], [10.012, 1.835, 5.254], [8.335, 6.524, 10.647], [7.9, 8.851, 8.997], [4.492, 9.304, 8.742], [2.961, 4.54, 4.553], [9.214, 10.056, 6.79], [3.223, 3.291, 8.188], [6.858, 6.189, 5.496], [10.931, 4.068, 4.11], [0.945, 9.293, 8.125], [1.745, 2.141, 5.25], [9.612, 4.538, 1.353], [8.658, 9.163, 0.76], [5.724, 9.128, 5.187], [7.573, 0.361, 10.119], [5.058, 4.389, 6.584], [5.554, 10.724, 2.957], [2.937, 6.547, 1.52], [1.547, 4.891, 10.651], [1.701, 2.299, 0.202]], "Pb": [[9.609, 7.368, 7.53], [4.698, 10.391, 10.842], [1.411, 4.709, 7.227], [5.346, 4.417, 4.116]], "Si": [[8.869, 9.917, 5.198], [0.495, 9.866, 9.553], [4.684, 3.06, 7.504]], "Ta": [[2.238, 7.665, 2.949], [10.497, 5.564, 2.744], [6.171, 5.81, 7.3], [9.072, 0.389, 0.402], [1.749, 8.786, 6.426], [8.253, 10.909, 8.294], [7.061, 1.116, 3.461], [1.814, 3.39, 3.746]], "Ti": [[8.679, 3.62, 7.732], [0.291, 0.75, 4.534], [7.859, 6.909, 4.085], [2.45, 1.811, 9.198], [5.376, 9.483, 7.044], [10.383, 8.474, 1.428], [4.259, 1.282, 2.539], [8.417, 4.71, 10.901], [4.027, 7.493, 8.705], [9.166, 3.463, 4.942], [5.393, 2.798, 10.485], [1.14, 6.706, 10.3], [3.029, 4.59, 1.183], [1.304, 0.753, 1.14], [4.389, 9.657, 4.196], [7.576, 8.127, 10.585], [2.97, 0.869, 6.044], [5.094, 6.977, 1.703], [0.266, 3.418, 10.453]]}}, "structure_relaxed_by_dft": {"cubic_cell_side_angstrom": 10.914, "positions_angstrom": {"O": [[8.906, 5.339, 4.018], [2.972, 0.223, 1.536], [4.475, 1.824, 6.436], [5.765, 7.715, 0.132], [10.046, 1.943, 0.268], [0.2, 6.728, 1.12], [0.223, 8.535, 10.471], [4.008, 3.861, 10.743], [6.579, 6.972, 2.754], [3.717, 9.987, 6.275], [2.765, 8.388, 4.63], [2.769, 7.462, 9.986], [9.462, 7.35, 2.72], [4.121, 1.35, 9.749], [8.009, 0.674, 1.918], [1.005, 6.469, 3.703], [4.922, 5.844, 8.757], [10.048, 4.184, 6.738], [6.551, 10.755, 7.442], [5.834, 7.665, 7.367], [1.551, 10.909, 10.177], [7.735, 5.305, 8.181], [9.485, 4.015, 9.601], [0.38, 7.677, 5.982], [5.852, 2.948, 8.6], [8.396, 8.36, 5.022], [7.731, 3.51, 6.155], [3.259, 2.955, 2.448], [9.942, 10.601, 9.455], [8.684, 1.755, 8.004], [8.041, 2.726, 3.634], [0.88, 1.48, 2.891], [0.373, 6.322, 8.748], [5.365, 1.648, 1.094], [1.102, 8.936, 2.322], [7.658, 0.064, 4.865], [10.035, 10.249, 4.144], [0.788, 2.939, 8.862], [3.465, 0.393, 4.141], [4.778, 5.164, 1.859], [1.31, 10.509, 5.616], [5.462, 2.154, 3.793], [6.911, 3.769, 0.092], [1.28, 4.427, 2.123], [2.963, 7.436, 7.236], [10.643, 10.493, 1.202], [2.227, 0.832, 7.724], [4.177, 8.343, 2.658], [9.98, 1.826, 5.243], [8.372, 6.549, 10.632], [7.889, 8.846, 8.978], [4.506, 9.285, 8.721], [2.937, 4.557, 4.564], [9.221, 10.047, 6.777], [3.214, 3.286, 8.177], [6.837, 6.176, 5.465], [10.892, 4.045, 4.09], [0.96, 9.276, 8.105], [1.74, 2.131, 5.253], [9.602, 4.534, 1.327], [8.639, 9.162, 0.751], [5.721, 9.081, 5.163], [7.537, 0.375, 10.096], [5.039, 4.378, 6.563], [5.55, 10.697, 2.947], [2.904, 6.532, 1.495], [1.553, 4.89, 10.631], [1.705, 2.32, 0.229]], "Pb": [[9.582, 7.356, 7.529], [4.692, 10.361, 10.817], [1.44, 4.731, 7.215], [5.349, 4.402, 4.112]], "Si": [[8.854, 9.896, 5.191], [0.499, 9.859, 9.526], [4.675, 3.049, 7.485]], "Ta": [[2.223, 7.64, 2.937], [10.472, 5.56, 2.743], [6.179, 5.781, 7.281], [9.047, 0.382, 0.398], [1.761, 8.747, 6.411], [8.237, 10.892, 8.275], [7.037, 1.111, 3.461], [1.805, 3.384, 3.758]], "Ti": [[8.688, 3.62, 7.727], [0.275, 0.738, 4.527], [7.836, 6.906, 4.071], [2.43, 1.805, 9.191], [5.376, 9.449, 7.014], [10.364, 8.476, 1.431], [4.242, 1.285, 2.542], [8.402, 4.725, 10.87], [4.046, 7.468, 8.704], [9.134, 3.469, 4.933], [5.39, 2.788, 10.469], [1.15, 6.712, 10.302], [3.005, 4.576, 1.167], [1.297, 0.751, 1.15], [4.375, 9.622, 4.178], [7.557, 8.123, 10.564], [2.958, 0.856, 6.042], [5.08, 6.965, 1.685], [0.264, 3.422, 10.463]]}}, "run_times": ["melt and quench on the learned potential PET-MAD-S 1.6 (with VASP's single points, to correct its pressure), 6 runs (99 to 102 atoms): 5,918 to 7,634 s each on 4 vCPUs (AMD EPYC).", "r²SCAN+rVV10 relaxation in VASP, 6 runs (99 to 102 atoms): 452 to 2,111 s each on 16 vCPUs (AMD EPYC, Intel Xeon).", "r²SCAN response to a field in VASP, 4 runs (99 to 102 atoms): 1,191 to 3,037 s each on 16 vCPUs (AMD EPYC, Intel Xeon).", "r²SCAN response to a field in VASP (again, by damped steps, as the Born charges had missed their sum rule), 2 runs (102 atoms): 2,224 to 5,489 s each on 16 vCPUs (AMD EPYC, Intel Xeon).", "r²SCAN+rVV10 force constants in VASP, 4 runs (99 to 102 atoms): 620 to 1,097 s each on 16 vCPUs (AMD EPYC, Intel Xeon).", "r²SCAN+rVV10 elastic constants in VASP, 6 runs (99 to 102 atoms): 1,059 to 3,491 s each on 16 vCPUs (AMD EPYC, Intel Xeon).", "HSE06 levels in VASP, 4 runs (99 to 102 atoms): 247 to 363 s each on 16 vCPUs (AMD EPYC, Intel Xeon).", "r²SCAN optical spectrum in VASP, 4 runs (99 to 102 atoms): 659 to 846 s each on 16 vCPUs (AMD EPYC, Intel Xeon)."]}